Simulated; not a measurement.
{"what": "Modifying a surface, as before an etch: O replaced by 2 Br, on bare anatase TiO₂(101)", "coverage": "1 exchange in the cell, which is 0.9 per nm², or 1/6 for each (1×1) cell of the unreconstructed face", "series": "The coverage changes, through 1, 2, 3, 4 and 6 in the cell.", "method": "Plane-wave PAW DFT in our DFT code, with a smooth cutoff centred on 570 eV, a Γ-centred 2×2 mesh, a dipole correction, and Gaussian smearing of 0.02 eV, extrapolated to zero. Slabs and gases were relaxed in r²SCAN+rVV10. RPBE, rev-vdW-DF2 and HSE06 are single points on the r²SCAN+rVV10 structures and lattice, and of those only rev-vdW-DF2 has dispersion. The cell keeps the untreated lattice, so a modified layer can be strained. Energies have no zero-point, thermal or spin–orbit terms, and none is a barrier. Each slab's energy had a search for lower electronic states, spin-polarised ones included (a lighter one in HSE06). Each gas is the lowest of a few shapes, in each functional's own lowest spin, which needn't be the measured ground state.", "starting_surface": "Ti₄₈O₉₆, over 116.0 Å². The slab was cut from the bulk crystal, with 4 corrugated layers, of which the lowest is held. Its back is bare and relaxed.", "search": "Basin hopping with short anneals, on the learned potentials PET-MAD-XS and PET-MAD-S (1.6), which have no spin, tried 5,845 structures, with the added atoms on the surface, in its bonds and beneath it. The lowest structures with other added elements were also tried here, first on a learned potential. The surface's own atoms could move, but none was added or lost beyond the exchange, which fixes only the net composition. A structure didn't count if a molecule had come off, if two like added atoms had bonded, if one lay among the held atoms, or if it stood over 6 Å above the starting top. DFT calculated 7 of them and relaxed 4, with PET-MAD-S choosing the optimiser's steps. The lowest in this cell needn't be the real surface's form, nor one that it can reach.", "known_errors": "This surface's values haven't been checked against measurements. On elemental metals, r²SCAN+rVV10 overbound 14 measured adatoms by a mean 12% of their bonds (0.41 eV), and RPBE erred by 5%. Against nine measured enthalpies of reactions among main-group gases, the bare electronic energies were off by a mean 2% (0.16 eV) in r²SCAN+rVV10, 8% in RPBE, 5% in rev-vdW-DF2 and 2% in HSE06. Against four of tungsten's fluorides, which also lack spin–orbit coupling, r²SCAN+rVV10 overbound by a mean 7% (0.9 eV). Removal energies haven't been checked against measurements, and aren't etch rates. They can jump by several eV between coverages, with how well the hole heals. Of about 1,600 whose remaining atoms another calculation also reached, a fifth were over 10% lower with the rest in its lowest known form. RPBE's removal energies can be far below the others'. In one test each on Si, TiN and HfO₂, relaxing the slabs in RPBE at its own volume raised them by 1, 5 and 19% (up to 0.65 eV), which closed under a fifth of that difference. A second search, twice as hard and from another seed, ended over 0.05 eV a cell above or below the first in 3 of 78 plain overlayers, and in 33 of 76 rebuilt layers. Those 33 differed by a median 3% of the mean reaction energy (0.04 eV), and four by over 10%. On the same structures and one k-point, VASP differed from our DFT code by a mean 0.7% in both 173 reaction energies (0.01 eV) and 100 removal energies (0.03 eV).", "lowest_structure_in_r²SCAN+rVV10": "The added atoms lie on the surface, and break none of its back bonds.", "reaction_energies_eV (negative is downhill)": [{"reaction": "O(surface) + 2 HBr(g) → 2 Br(surface) + H₂O(g)", "mean_from_the_starting_surface": {"r²SCAN+rVV10": -1.09, "RPBE": -0.34, "rev-vdW-DF2": -0.89, "HSE06": -0.74}, "methods_on_its_sign": "they agree"}, {"reaction": "O(surface) + Br₂(g) → 2 Br(surface) + 1/2 O₂(g)", "mean_from_the_starting_surface": {"r²SCAN+rVV10": 0.35, "RPBE": 1.07, "rev-vdW-DF2": 0.65, "HSE06": 0.79}, "methods_on_its_sign": "they agree"}], "the_modified_layer": {"about": "All in r²SCAN+rVV10, as means over each group. For the surface's own atoms, two numbers are the values before and after the modification. Bonds are judged by distance. A back bond joins two of the starting surface's atoms, other than H and terminal groups, and counts as broken once it's 25% longer or another atom has gone into it. ICOHP (more negative for a stronger covalent bond, and not a bond energy) and the bond order ICOBI come from our DFT code's own, still provisional projection, and compare only between bonds of the same elements. Bader's charges are left out where their basins are in doubt. Löwdin's depend on the projection, and show only trends.", "added_atoms": [{"atoms": "1 Br, bonded to 2 Ti", "height_over_those_Å": 2.09, "Bader_charge_e": -0.53, "Löwdin_charge_e": -0.24, "Br–Ti": {"length_Å": 2.627, "range_Å": [2.46, 2.8], "ICOHP_eV": -2.57, "ICOBI": 0.53}}, {"atoms": "1 Br, bonded to 1 Ti", "height_over_those_Å": 2.26, "Bader_charge_e": -0.5, "Löwdin_charge_e": -0.28, "Br–Ti": {"length_Å": 2.395, "ICOHP_eV": -4.15, "ICOBI": 1.0}}], "lowest_and_highest_added_atom_over_the_starting_top_Å": [0.81, 1.83], "mean_distance_to_the_nearest_like_added_atom_Å": {"Br": 3.51}, "the_surface's_atoms": [{"atoms": "3 Ti, bonded to 1 Br of the added atoms", "rise_Å": 0.06, "Bader_charge_e": [2.31, 2.27], "change_of_Löwdin_charge_e": -0.08, "back_bonds_an_atom": {"before": 5.3, "kept": 4.7, "lost_in_the_exchange": 0.7}, "kept_back_bonds": {"to": "O", "length_Å": [1.95, 1.944], "ICOHP_eV": [-4.33, -4.4], "ICOBI": [0.656, 0.671]}}], "broken_back_bonds_in_the_cell": 0}, "levels_eV": {"about": "The edges are the highest filled and lowest empty levels on the mesh, from the vacuum over the top face. The whole slab's are often states of its untreated back. They are a thin slab's, which may be surface states, and aren't the bulk's ionisation energy or electron affinity.", "edges": {"r²SCAN+rVV10": {"before": {"whole_slab": [-7.74, -5.0]}, "after": {"whole_slab": [-7.31, -5.46]}}, "HSE06": {"before": {"whole_slab": [-8.47, -4.59]}, "after": {"whole_slab": [-7.78, -5.09]}}}, "rise_of_the_vacuum_level_over_the_held_atoms'_potential": {"r²SCAN+rVV10": 0.5, "RPBE": 0.48, "rev-vdW-DF2": 0.42, "HSE06": 0.54}}, "other_structures": {"others_that_r²SCAN+rVV10_relaxed_to_within_0.01_to_0.2_eV_a_cell": 1, "some_with_other_sites_or_bonds (which needn't be the next lowest)": [{"r²SCAN+rVV10_energy_above_this_one_eV_a_cell": 0.86, "added_atoms": "1 Br bonded to 1 Ti; 1 Br bonded to 3 Ti. Broken bonds of the surface's own: 1."}]}, "structure": {"about": "Relaxed in r²SCAN+rVV10, in Cartesian Å, and without its 102 deepest atoms.", "cell": [[11.325, 0.0, 0.0], [0.0, 10.247, 0.0], [0.0, 0.0, 32.0]], "added": ["Br 3.71 5.32 16.63", "Br 5.73 2.64 15.61"], "others": ["O 3.77 7.86 14.87", "O 11.32 7.76 14.80", "O 9.41 2.63 14.80", "O 7.56 7.77 14.80", "O 1.88 2.65 14.78", "Ti 3.74 6.11 14.37", "O 9.44 5.64 14.17", "O 11.32 0.53 14.14", "O 3.77 0.55 14.10", "O 7.56 0.51 14.09", "O 1.85 5.67 14.08", "O 5.68 5.71 14.06", "Ti 7.58 6.17 13.94", "Ti 11.31 6.16 13.92", "Ti 9.45 1.04 13.92", "Ti 1.89 1.05 13.92", "Ti 5.64 0.90 13.87", "O 3.78 4.21 13.42", "Ti 0.01 8.93 13.39", "O 1.88 9.32 13.39", "Ti 9.42 3.81 13.39", "O 7.54 4.21 13.39", "O 9.45 9.32 13.38", "O 11.31 4.19 13.38", "Ti 3.73 8.87 13.37", "Ti 7.60 8.93 13.37", "Ti 1.88 3.84 13.36", "O 5.67 9.33 13.36", "Ti 5.62 4.01 13.18", "O 5.65 2.07 12.53", "O 3.75 7.12 12.51", "O 7.61 7.10 12.42", "O 11.29 7.11 12.42", "O 9.46 1.98 12.42", "O 1.87 1.98 12.41", "O 3.77 9.37 11.37", "O 7.56 9.35 11.34", "O 9.42 4.23 11.34", "O 0.00 9.35 11.34", "O 1.89 4.22 11.34", "O 5.66 4.27 11.34"]}, "run_times": ["r²SCAN+rVV10 relaxation of the starting surface in our DFT code, with other functionals' single points (144 atoms): 764 s on 16 vCPUs (AMD EPYC).", "r²SCAN+rVV10 relaxations of a gas in our DFT code, with other functionals' single points, 4 runs (2 to 3 atoms): 143 to 800 s each on 8 vCPUs (AMD EPYC).", "relaxations with the treatment undone, on the learned potential PET-MAD-S (1.6): 169 s on 16 vCPUs (AMD EPYC).", "HSE06 single points in our DFT code, from r²SCAN+rVV10's states (144 atoms): 64 s on one H100.", "basin hopping on the learned potentials PET-MAD-XS and PET-MAD-S (1.6), 2 runs (145 atoms): 1,383 to 1,523 s each on 16 vCPUs (AMD EPYC, Intel Xeon).", "r²SCAN+rVV10 relaxations of a coverage's candidates in our DFT code, with other functionals' single points (145 atoms): 4,807 s on 16 vCPUs (Intel Xeon).", "relaxations with a learned potential, and not DFT (145 atoms): 1 s on one shared H100.", "a look for atoms to remove, on the learned potential PET-MAD-S (1.6): 1 s on 16 vCPUs (AMD EPYC).", "HSE06 single points in our DFT code, from r²SCAN+rVV10's states (145 atoms): 52 s on one H200."]}